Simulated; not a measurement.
{"step": "SiH3F* → SiH2F* + H*", "face": "Mo(110)", "about": "Part of a network of reactions for the thermal atomic layer deposition of Mo on itself. The slab was cut from the crystal at rev-vdW-DF2's lattice (a = 3.149 Å), and is 6.7 Å thick, with its lowest 50% of atoms held. In rev-vdW-DF2's tests of this slab with Cl, CO and an adatom, a finer k-mesh than the energies' moved an energy of adsorption by up to 0.03 eV (1.5%), a wider cell (where the site was the same) by 0.02 eV (0.8%), and more held layers by 0.02 eV (0.9%), where the percentages are of those energies' mean size. ", "method": "Plane-wave PAW DFT in our DFT code. rev-vdW-DF2 made the structures and vibrations, from starts that learned potentials proposed, and r²SCAN+rVV10, optB88-vdW and RPBE are single points on those structures. optB88-vdW is close kin to rev-vdW-DF2, so their agreement shows little, and RPBE has no dispersion, so it binds large fragments too weakly. A star marks what is adsorbed. Each fragment is alone in its cell on a clean face, where a film that grows is crowded and rough. Energies are electronic, with no zero-point energy unless they say so. The slab is Mo64, with its lowest 32 atoms held, in a cell of 1.12 nm² by 22.5 Å, with a dipole correction. Its k-mesh is 2×2 shifted for structures and 3×3 for energies, which are extrapolated from a Gaussian smearing of 0.2 eV. Each energy had a search for lower electronic states. rev-vdW-DF2's also tested for a magnet, and the other methods have spin only where it found one. Wavenumbers are with the slab held still, so by the reduced mass the stretch of a bond to one of its atoms is too low, by up to about half where that atom is much the lighter. Reactants and products are each at their lowest found, and apart, from runs that aren't among those timed here. For a metal complex that any cycle doses, a whole silane, H2, O2, O3 and N2O, that is only among the forms in which it lands from the gas. Free molecules and solids were relaxed in rev-vdW-DF2 too, in cells and meshes of their own, and each method has one cutoff for them and the slab. Atoms count as bonded within 1.22 times the sum of their covalent radii plus 0.1 Å, and hollows of different stacking aren't told apart.", "search": "The learned potential PET-MAD began 18 scans and 40 guesses with the bonds half made, and refined the lowest, which it also tried at 24 other places. DFT tried 1 of the lowest paths, and a lower one may exist. Moves between sites and conformers are taken to be faster than the step. One calculator jumped between all these structures, which is the likely cause of any warning on its trajectory's energy.", "known_errors": ["Against 15 barriers of small molecules on Ru, Rh, Ir and NiAl, derived from measurements (three are those of functionals that match molecular beams, one of them RPBE), the mean absolute error was 0.41 eV (46% of the mean size) in rev-vdW-DF2, 0.50 (55%) in r²SCAN+rVV10, 0.35 (39%) in optB88-vdW and 0.16 (18%) in RPBE. On average rev-vdW-DF2 put the 7 from the gas 0.56 eV (77%) too low, the 5 splittings on the surface 0.29 eV (31%) too low and the 3 recombinations 0.28 eV (22%) too high. In rev-vdW-DF2, 29 differences between them of over 0.2 eV (0.87 on average) were 58% off, and 86% had the right sign. So rev-vdW-DF2 missed our pass mark (0.2 eV and 25%, with differences under 50% off and 85% right in sign). RPBE met it. Trends between faces are barely tested. No measured case had a halogen, a precursor or a large ligand, or was on Mo or a silicide.", "A random 162 steps were searched again on PET-MAD alone, about three times as hard and from another seed. In rev-vdW-DF2 its top was over 0.1 eV lower (about 14% of a typical barrier) in 24, and that much higher in 11. Only 10 of the lower ones were converged saddles that lead to the products, and those were at most 0.5 eV lower.", "As a test of the program alone, VASP made r²SCAN+rVV10 single points on the same structures for 1099 steps of smaller fragments without spin. Its barriers differed from our DFT code's by a mean 0.004 eV (0.6% of their mean size), and by at most 0.03."], "outcome": "The top is a saddle that was converged on DFT's forces, with a negative curvature along its mode. DFT relaxations from its two sides gave the structures before and after it. Those could stop at 0.05 eV/Å, so either may be a shelf and no true minimum.", "top_above_the_reactants_eV": {"rev-vdW-DF2": 0.01, "r²SCAN+rVV10": 0.01, "optB88-vdW": 0.01, "RPBE": 0.02, "range": "0.01 eV, of values near zero (0.00 eV without RPBE)"}, "top_above_the_free_molecule_eV": {"rev-vdW-DF2": -2.47, "r²SCAN+rVV10": -2.83, "optB88-vdW": -2.29, "RPBE": -1.85, "range": "0.98 eV, 42% of their mean size (0.54 eV without RPBE)", "signs": "agree"}, "reaction_energy_eV": {"rev-vdW-DF2": -0.36, "r²SCAN+rVV10": -0.38, "optB88-vdW": -0.35, "RPBE": -0.36, "range": "0.03 eV, 8% of their mean size (0.03 eV without RPBE)", "signs": "agree"}, "rates": {"about": "By transition-state theory, at kT/h over the highest in free energy of the top and the two sides, with no tunnelling, diffusion or count of equivalent paths. Where two fragments meet, a constant is per site, and is to be multiplied by both coverages. The adsorbate's atoms vibrate harmonically on a rigid slab, with imaginary modes and those under 50 cm⁻¹ raised to that, which understates the entropy of what is loosely bound.", "°C": [200, 300, 400], "forward": {"rev-vdW-DF2_zero_point_change_to_the_top_eV": -0.03, "rev-vdW-DF2_prefactor_over_the_top_at_300_°C_per_s": "4.5e+12", "log10_rate_constant_per_s": {"rev-vdW-DF2": [12.8, 12.8, 12.8], "r²SCAN+rVV10": [12.8, 12.8, 12.8], "optB88-vdW": [12.8, 12.8, 12.8], "RPBE": [12.8, 12.8, 12.8], "range": [0.0, 0.0, 0.0], "range_without_RPBE": [0.0, 0.0, 0.0]}}, "backward": {"rev-vdW-DF2_zero_point_change_to_the_top_eV": 0.04, "rev-vdW-DF2_prefactor_over_the_top_at_300_°C_per_s": "1.5e+12", "log10_rate_constant_per_s": {"rev-vdW-DF2": [7.8, 8.5, 9.1], "r²SCAN+rVV10": [7.5, 8.3, 8.9], "optB88-vdW": [7.9, 8.7, 9.2], "RPBE": [7.8, 8.6, 9.1], "range": [0.4, 0.4, 0.3], "range_without_RPBE": [0.4, 0.4, 0.3]}}, "from_the_gas": {"about": "Of an ideal gas that is trapped at every collision, and then either leaves or takes this step, on 15 sites a nm².", "collisions_per_site_and_s_at_10_Pa": [11000.0, 10000.0, 9600.0], "log10_chance_per_collision": {"rev-vdW-DF2": [0.0, 0.0, 0.0], "r²SCAN+rVV10": [0.0, 0.0, 0.0], "optB88-vdW": [0.0, 0.0, 0.0], "RPBE": [0.0, 0.0, 0.0], "range": [0.0, 0.0, 0.0], "range_without_RPBE": [0.0, 0.0, 0.0]}}}, "in_rev-vdW-DF2": {"apart": {"SiH3F*": "Si to 3 Mo; H to 1 Mo (×3)", "SiH2F*": "Si to 3 Mo; H to 1 Mo (×2)", "H*": "H to 3 Mo"}, "along_the_path": {"before": {"eV_against_the_top_on_the_structures_mesh": -0.01, "parting_Si2–H4_Å": 1.74, "bonded": "Si to 3 Mo; H to 1 Mo (×3)"}, "top": {"eV_against_the_top_on_the_structures_mesh": 0.0, "parting_Si2–H4_Å": 1.87, "bonded": "Si to 3 Mo; H to 1 Mo (×3)"}, "after": {"eV_against_the_top_on_the_structures_mesh": -0.38, "parting_Si2–H4_Å": 3.24, "bonded": "Si to 3 Mo; H to 1 Mo (×2); H to 3 Mo"}}, "at_the_top": {"bonds_to_the_slab_Å": {"Si2–Mo(s)": [2.47, 2.51, 2.59], "H3–Mo(s)": [1.83], "H4–Mo(s)": [1.8], "H5–Mo(s)": [1.87]}, "own_bonds_Å": {"F1–Si2": 1.61, "Si2–H3": 1.72, "Si2–H4": 1.87, "Si2–H5": 1.7}, "bader_charge_e": -0.73, "bader_charges_e": {"F1": -0.85, "Si2": 1.6, "H3": -0.52, "H4": -0.41, "H5": -0.55}, "work_function_eV": {"clean": 4.84, "with_it": 5.07}, "d_band_centre_of_the_bonded_atoms_when_clean_eV": -0.21, "largest_move_of_a_slab_atom_Å": 0.13, "wavenumbers_cm-1": "204i 103 171 237 273 284 390 595 680 857 1078 1130 1422 1531 1596", "structure_Å": "F1 0.00 0.00 3.47; Si2 -0.11 0.20 1.88; H3 1.09 1.42 1.86; H4 -1.28 -1.24 1.71; H5 -1.46 1.24 1.90; Mo(s) -1.57 1.31 0.04; Mo(s) -0.57 -1.40 0.06; Mo(s) 1.28 1.22 0.05"}}, "doubts": ["Some of these results are doubtful; see the notes after them."], "notes_on_the_results": {"doubts": ["On PET-MAD the molecule broke as it landed in 36 of 40 tries, so it probably also has a faster way to split than this one."]}, "run_times": ["a search for a fragment's poses with the learned potential PET-MAD (69 atoms): 179 s on 16 vCPUs (AMD EPYC).", "a search for a step's saddles with the learned potential PET-MAD (69 atoms): 682 s on 16 vCPUs (AMD EPYC).", "rev-vdW-DF2 search for a saddle and its ends in our DFT code, with the learned potential PET-MAD choosing the steps (69 atoms): 239 s on 16 vCPUs (AMD EPYC).", "rev-vdW-DF2 relaxation of a slab in our DFT code (64 atoms): 29 s on 16 vCPUs (AMD EPYC).", "rev-vdW-DF2 single point on a slab in our DFT code, with a search for lower electronic states, 3 runs (64 to 69 atoms): 19 to 242 s each on 16 vCPUs (AMD EPYC).", "r²SCAN+rVV10 single point on a slab in our DFT code, with a search for lower electronic states, 2 runs (64 to 69 atoms): 123 to 139 s each on 16 vCPUs (AMD EPYC).", "optB88-vdW single point on a slab in our DFT code, with a search for lower electronic states, 2 runs (64 to 69 atoms): 37 to 44 s each on 16 vCPUs (AMD EPYC).", "RPBE single point on a slab in our DFT code, with a search for lower electronic states, 2 runs (64 to 69 atoms): 29 to 32 s each on 16 vCPUs (AMD EPYC).", "rev-vdW-DF2 force constants of an adsorbate by finite differences in our DFT code (69 atoms): 300 s on 16 vCPUs (AMD EPYC)."]}